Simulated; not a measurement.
{"formula": "MgSnN2", "space_group": "Pna2_1", "property": "point defect", "of": {"defect": "Mg on Sn's site"}, "method": {"name": "DD-RSH-CAM supercell at one k-point, with the atoms held where r²SCAN left them after a search in PBEsol, and corrected for its size", "program": "VASP 6.6.1, with our DFT code for the band gap and the permittivities, and pydefect 0.10.1 for the correction", "known_error": "This sort of defect wasn't checked systematically, but donors' levels deeper than 0.1 eV were 0.4 eV from measured ones on average, and anion vacancies' 0.2 eV."}, "notes": ["Charges from +4 to −2 were calculated, in a supercell of 64 atoms whose images lie 10.6 Å apart. There, at one mean-value k-point, away from Γ, VASP relaxed 25 defect structures with PBEsol, and then, with r²SCAN, the best at each charge that the defect held. A relaxation stops, often at its first step in the second functional, once it is predicted to gain under 4 meV more in the first or 8 meV in the second, and that gain is counted. One that runs out of steps may have up to 50 meV left. The size correction (after Kumagai and Oba) uses a static permittivity of 8.8 to 10.4 by axis.", "VASP then ran DD-RSH-CAM on four of the defect's structures and on the perfect cell, with the atoms held. Those are the states that were stable in r²SCAN or might become so, and the hybrid hasn't tested any other charge. The valence-band top is the perfect cell's highest level, moved by r²SCAN's step from its k-point to the true top, and the gap of 2.7 eV is DD-RSH-CAM's by our DFT code. These values leave out spin–orbit coupling, which hardly changes the ground state's gap. DD-RSH-CAM's share of exact exchange falls from 100% at short range to 18% at long range, which is the inverse of the crystal's electronic permittivity, and is half way between at 0.4 Å.", "This Mg has no valence electron left to give once the defect's charge is −2, so at +2 the further holes are on the host's atoms. Only the nearest neighbours are listed, so longer bonds may be left out.", "The remaining notes are on the crystal's structure and ground state.", "The gap in r²SCAN is typically 20 to 30% too narrow, by our tests."], "caution": "Some of these results are doubtful; see the notes after them.", "structure": {"cell": {"a": 5.913, "b": 6.878, "c": 5.477}, "sites": [["Mg", "4a", 0.0831, 0.1246, 0], ["Sn", "4a", 0.0834, 0.6257, 0.0029], ["N", "4a", 0.0788, 0.6221, 0.382], ["N", "4a", 0.0852, 0.1276, 0.3843]], "relaxed_in": "r²SCAN", "starting_structure": "a calculated one from the Materials Project"}, "values": {"host_band_gap_eV": 2.7, "stable_charges": null, "transition_levels": [{"charges": "+2/+1", "above_valence_band_eV": null, "below_conduction_band_eV": null}, {"charges": "+1/-1", "above_valence_band_eV": null, "below_conduction_band_eV": null}, {"charges": "-1/-2", "above_valence_band_eV": 1.81, "below_conduction_band_eV": 0.9}]}, "ground_state": {"method": "r²SCAN", "program": "our DFT code", "energy_above_hull_meV_per_atom": 0, "magnetic_order": "none"}, "notes_on_the_results": {"notes": ["As the Fermi level rises through the gap, the defect's charge seems to go from +2 to +1, then −1, then −2. (+2/+1) isn't settled, and came out 0.66 eV above the valence-band top and 2.04 eV below the conduction-band bottom. (+1/−1) isn't settled: at a charge of 0, a further hole may well be held like the one before it, but this method can't show by how much. Whatever that state's energy, the charges +1 and −1 cross 1.15 eV above the valence-band top and 1.55 eV below the conduction-band bottom, so the acceptor level is at least that deep. The charge of +1 may not be stable at all, since the state at a charge of 0 may lie lower. (−1/−2) lies 1.81 eV above the valence-band top and 0.90 eV below the conduction-band bottom.", "Counting from the valence-band top, the study from r²SCAN's energies, in HSE06's gap of 2.3 eV, has (+2/+1) at 0.41 eV; (+1/−1) unsettled at 0.56 eV; (−1/−2) at 1.45 eV. That puts (+2/+1) 1.86 eV and (−1/−2) 0.82 eV below HSE06's conduction-band bottom. That study's energy at a charge of −1 isn't plain r²SCAN's, whose self-interaction tends to spread a carrier. The trapped hole's energy is taken from its orbital, as calculated in the same structure without that carrier. Not all of that study's levels are settled.", "At a charge of −2, it has 4 N at 2.08 Å, where Sn had 4 N at 2.07 Å. At a charge of −1, with one unpaired electron and 65% of the atoms' spin on one N, it has 4 N at 2.03 to 2.27 Å, where Sn had 4 N at 2.07 Å. At a charge of +1, with one unpaired electron and 60% of the atoms' spin on two N, it has 4 N at 1.97 to 2.21 Å, where Sn had 4 N at 2.07 Å, and lies 0.4 Å off the site, and one N atom has moved 1.4 Å off its site, and two N have formed a bond of 1.31 Å. At a charge of +2, it has 4 N at 1.96 to 2.23 Å, where Sn had 4 N at 2.07 Å, and lies 0.5 Å off the site, and 2 N atoms have moved 1.1 to 1.3 Å off their sites, and two N have formed a bond of 1.24 Å.", "At a charge of +2, DD-RSH-CAM leaves a force of 2.0 eV/Å, net of any in the perfect cell, on an atom, so that state might gain up to some tenths of an eV by relaxing. With self-interaction taken out, the study in r²SCAN traps a hole 1.45 eV from the valence-band top, at a charge of −1. Methods can differ by half an eV or more on such a carrier, even on one structure."]}, "run_times": {"this_property": ["Our DFT code, r²SCAN DFPT permittivity and Born charges with their ground state (16 atoms, 72 k-points, 294-point k-mesh for the density and further k-points of its own for the field's response): 92 s on 16 vCPUs (Intel Xeon).", "Our DFT code, RPA@r²SCAN dielectric matrix at one q-point with its ground state (16 atoms, 2 k-points, 929 empty bands, 150 eV screening cutoff): 19 s on 16 vCPUs (AMD EPYC).", "Our DFT code, DD-RSH-CAM single point (16 atoms, 54 k-points): 70 s on 16 vCPUs (AMD EPYC).", "Our DFT code, r²SCAN single point (16 atoms, 48 k-points): 25 s on 4 vCPUs (AMD EPYC 7R43).", "Our DFT code, HSE06 single point (16 atoms, 54 k-points): 64 s on 16 vCPUs (Intel Xeon).", "Our DFT code, r²SCAN single point with band energies (16 atoms, 108 k-points, bands at 4 k-points): 27 s on 4 vCPUs (Intel Xeon Platinum 8488C).", "Our DFT code, r²SCAN DFPT Γ-point phonons, permittivity and Born charges with their ground state (16 atoms, 72 k-points, 294-point k-mesh for the density and further k-points of its own for the field's response): 64 s on 16 vCPUs (AMD EPYC).", "pydefect, finite-size charge corrections, 34 runs: 2 to 4 s each on 4 vCPUs, summing to 84 s.", "Its runs, timed or not, include those on the perfect crystal, and the semilocal search for the defect's structures."]}}